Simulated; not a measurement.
{"formula": "Ti4Fe2In5", "space_group": "P2/m", "property": "plasma frequency and Fermi velocity", "method": {"name": "r²SCAN", "program": "The DFT code and BoltzTraP2 26.3.1", "known_error": "In our tests on 28 metals, its plasma frequencies missed the measured ones by 13% in the median and were mostly too high, most of all in the magnets Fe and FeSn, at 1.7 and 2.6 times the measured."}, "notes": ["BoltzTraP2 interpolated the bands from 1047 irreducible k-points. The sums over the Fermi surface are at 300 K, without spin–orbit coupling. The plasma frequency is Drude's, unscreened. All electrons are taken to have one mean free path λ, which isn't calculated. Correlations that make electrons heavier are left out.", "These are the figures of the magnetic order that is given, and can change much with that order.", "The remaining notes are on the crystal's structure and ground state.", "r²SCAN puts the magnetic metals Cr, Fe and Co too low in energy beside many of their compounds, so one that has been made can seem unstable, most of all where that element is among its competing phases.", "r²SCAN can give a metal moments that are too large, or that the real one lacks, and can choose the wrong order."], "caution": "The crystal's structure or ground state is in some doubt; see the notes after the results.", "values": {"plasma_frequency_eV": 2.42, "rms_fermi_velocity_1e5_m_per_s": 2.82, "resistivity_times_mean_free_path_1e-16_ohm_m2": 25.6, "lowest_plasma_frequency_eV": 1.36, "highest_plasma_frequency_eV": 3.53, "resistivity_times_mean_free_path_along_best_axis_1e-16_ohm_m2": 12.7, "resistivity_times_mean_free_path_along_worst_axis_1e-16_ohm_m2": 66.2}, "structure": {"cell": {"a": 7.327, "b": 3.111, "c": 8.862, "beta": 95.62}, "sites": [["Ti", "2m", 0.3101, 0, 0.1636], ["Ti", "2m", 0.307, 0, 0.5639], ["Fe", "2n", 0.4225, 0.5, 0.3686], ["In", "1b", 0, 0.5, 0], ["In", "2n", 0.0388, 0.5, 0.3376], ["In", "2n", 0.3508, 0.5, 0.8617]], "relaxed_in": "r²SCAN", "starting_structure": "a calculated one from the Open Quantum Materials Database"}, "ground_state": {"method": "r²SCAN", "program": "dft", "energy_above_hull_meV_per_atom": 26, "magnetic_order": "antiferromagnetic", "kind_of_order_is_decided_in_this_method": false}, "notes_on_the_results": {"notes": ["The plasma frequency is 3.53 eV along b, 1.82 at 14° from [101] and 1.36 at 23° from a, with a root mean square of 2.42. On their own k-mesh, these sums have 0.52 states per eV and atom at the Fermi level.", "The resistivity times λ is 12.7 × 10⁻¹⁶ Ω m² along b, 43.3 at 9° from [101] and 66.2 at 20° from [10−1], with a harmonic mean of 25.6.", "The remaining notes are on the crystal's structure and ground state.", "The magnetic order is undecided, since the lowest states are too close to rank with confidence."]}, "run_times": {"this_property": ["r²SCAN single point with band energies, 9 runs (22 atoms, 220 k-points, spin-polarised): from 60 s (bands at 55 k-points) to 3.6 min (bands at 320 k-points) on 16 vCPUs (AMD EPYC), summing to 21 min.", "BoltzTraP2, band interpolation and Boltzmann transport, 4 runs (22 atoms, 24 bands): from 4 s (55 irreducible k-points) to 11 s (1,047 irreducible k-points) on 4 vCPUs (AMD EPYC), summing to 27 s.", "Together these used 5.7 vCPU-hours."]}}